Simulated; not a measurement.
{"formula": "Na5CoO2Se", "space_group": "P4/mmm", "property": "electric field gradients and quadrupole couplings", "method": {"name": "r²SCAN", "program": "dft", "known_error": "In our tests on 74 crystals, none a known magnet or with a U, 83 quadrupole couplings lay typically 10% from the measured ones, but small ones can be far off, and in four salts with nearly degenerate d orbitals Fe's Mössbauer splittings were mostly 1.6 to 3 times too large."}, "notes": ["The gradients are for atoms at rest. Vzz is the tensor's principal value of largest size. A coupling is the size of eQVzz/h, for the isotope's tabulated quadrupole moment Q (Stone, IAEA, INDC(NDS)-0833, 2021). A site's number counts its element's sites in the structure's order.", "The gradients are those of the magnetic state, whose order, uneven filling of the orbitals or slight distortion can give a site a gradient or an asymmetry that the structure's symmetry forbids. Where it makes a site's atoms differ, the largest is given. An NQR line leaves out the hyperfine field of that order, which would split it.", "The remaining notes are on the crystal's structure and ground state.", "r²SCAN can choose the wrong magnetic order, or give one to a crystal that really has none."], "caution": "The crystal's structure or ground state is in some doubt; see the notes after the results.", "structure": {"cell": {"a": 4.622, "c": 8.03}, "sites": [["Na", "1a", 0, 0, 0], ["Na", "4i", 0, 0.5, 0.2545], ["Co", "1b", 0, 0, 0.5], ["O", "2g", 0, 0, 0.2833], ["Se", "1c", 0.5, 0.5, 0]], "relaxed_in": "r²SCAN", "starting_structure": "a calculated one from the Open Quantum Materials Database"}, "values": {"sites": {"Na1": {"Vzz_1e21_V_per_m2": -2.53, "asymmetry": 0.0, "Vzz_axis": "along c (towards a neighbouring O)", "isotope": "23Na", "quadrupole_coupling_size_MHz": 6.35, "highest_NQR_line_MHz": 3.18}, "Na2": {"Vzz_1e21_V_per_m2": -2.37, "asymmetry": 0.13, "Vzz_axis": "at right angles to c (towards a neighbouring O)", "isotope": "23Na", "quadrupole_coupling_size_MHz": 5.95, "highest_NQR_line_MHz": 2.98}, "Co": {"Vzz_1e21_V_per_m2": 6.42, "asymmetry": 0.0, "isotope": "59Co", "quadrupole_coupling_size_MHz": 65.2, "highest_NQR_line_MHz": 14.0}, "O": {"Vzz_1e21_V_per_m2": 0.51, "asymmetry": 0.0, "isotope": "17O", "quadrupole_coupling_size_MHz": 0.313, "highest_NQR_line_MHz": 0.094}, "Se": {"Vzz_1e21_V_per_m2": 1.5, "asymmetry": 0.0}}}, "ground_state": {"method": "r²SCAN", "program": "dft", "energy_above_hull_meV_per_atom": 0, "magnetic_order": "antiferromagnetic"}, "notes_on_the_results": {"notes": ["The remaining notes are on the crystal's structure and ground state.", "Without a U, the gap in r²SCAN of a compound with moments on an open d shell can be several times too narrow."]}, "run_times": {"this_property": ["r²SCAN single point with electric field gradients (18 atoms, 128 k-points, spin-polarised): 19 s on 16 vCPUs (Intel Xeon)."]}}